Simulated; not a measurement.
{"property": "core-level binding energies and their shifts (XPS)", "surface": "bare bixbyite In₂O₃(111)", "species": "WF6 (tungsten hexafluoride), after a reaction on the surface. It is split into F5W (bonded to the surface's In and O) and F (bonded to the surface's In). Within the adsorbate 1 W–F bond opened. Within the slab 3 In–O bonds opened and 1 In–O bond formed.", "structure_from": "r²SCAN+rVV10 in our DFT code relaxed it, after a search with a learned potential. That search was for the whole adsorbate and met this product on the way, so other products may lie lower, and the barrier to it wasn't calculated. In that functional it lies at -3.32 eV from the clean slab and the free adsorbate.", "series": ["Core levels of the products of the adsorption of compounds of W on bare bixbyite In₂O₃(111), changing the ligands", "Core levels of the products of the adsorption of the compounds MF6 on bare bixbyite In₂O₃(111), changing the central atom M", "Core levels of the products of the adsorption of WF6 on bare oxides, changing the oxide", "Core levels of the products of the adsorption of WF6 on bixbyite In₂O₃(111), changing how the surface is ended"], "slab": "The slab was cut from the bulk crystal, with 3 trilayers, of which the lowest is held. Its back is bare and relaxed. Here its cell has 72 O, 48 In, W and 6 F in all, on 1.78 nm², which makes 0.56 of the added species per nm².", "definition": "A binding energy is the energy that takes one electron out of that atom's core shell, with the other electrons relaxed and the nuclei held, as in the main line of an X-ray photoelectron spectrum (XPS). It counts from the clean face's vacuum level, with the substrate's own lines held where they are on the clean face, as spectra are aligned in practice. A measured spectrum counts from the sample's Fermi level, and so lies several eV lower, so it's the distances between the lines here, the substrate's included, that compare with one. A shift is this line less the other, so that a positive one is a higher binding energy. Its initial-state part is the change in the depth of the shell's Kohn–Sham level without a hole, and its final-state part is the rest, which is negative where the hole is better screened. Satellites, multiplets and vibrations are left out.", "method": "Plane-wave PAW DFT in VASP 6.6.1, in r²SCAN, HSE06 and PBEsol, all on that one structure, with a cutoff of 450 eV, real-space projectors, Gaussian smearing of 0.05 eV, the Γ point, and the Coulomb kernel cut off across the vacuum. The PAW files are O, In_d, W_sv_GW and F. Each energy is the difference of two self-consistent total energies, with and without the hole (ΔSCF). The hole is spherical and has no spin, and the rest of the core is frozen. The runs have no spin. The electron leaves the slab. Our own classical correction turns the thin slab, with a hole in every cell, into a thick solid with one hole. It treats the hole as a charge in a layered dielectric (after Komsa and Pasquarello, Phys. Rev. Lett. 110, 095505, 2013), whose permittivity is the slab's own answer to a field in r²SCAN. With a hole the bands' fillings are held, with few or no empty bands, so VASP's warnings of too few bands and of their order are expected. The energy is minimised until a step gains under 3 meV, or for at most 16 steps (twice, if those still gain over 30), in PBEsol from the ground state's orbitals, and then in each other functional from the last one's. That aims at the state which grows out of the ground state, though where the hole pulls an empty level down, electrons can drift into it. Charges are Bader's, from critic2, and count the hole's own. They're only a rough guide to a shift, since a hole makes its atom's basin swell, and the border between two atoms of one element moves easily. So a species' gain of Bader electrons overstates what the hole draws from the slab, most of all where its atom is bonded to the surface. A bond here is a distance within about 0.4 Å of the sum of two covalent radii.", "scale": "The calculation gives only differences, so each functional is made to match one measured line of each element, which no shift depends on: W 4f7/2 at 31.4 eV from the Fermi level in tungsten (as given by the X-Ray Data Booklet), with HSE06 made to match r²SCAN on a smaller cell of it; F 1s at 694.31 eV in HF gas (as given by Beach, 1985); In 3d5/2 at 443.9 eV from the Fermi level in indium (as given by the X-Ray Data Booklet), with HSE06 made to match r²SCAN on InMe3 gas instead; O 1s at 539.9 eV in H2O gas (as given by Ozaki et al., 2016). ", "known_errors": "Our lab check was on OH, water and small molecules on oxides, half of them on TiO₂. r²SCAN missed 14 measured shifts between two lines of one element in one sample by 0.30 eV on average, or 11% of their mean size (HSE06 by 0.31 eV and PBEsol by 0.29 eV), and by 1.1 at most, and had the right sign in 14 of the 14 of 0.2 eV or more. It missed 4 distances between lines of unlike elements by 0.34 eV on average, or 0.16% (HSE06 by 0.26 eV and PBEsol by 0.53 eV), and by 0.5 at most. That met our own marks. It had no case like this one, with such a species on this sort of substrate, so these values' errors may be larger. A transition metal's own line in a compound is less sure: r²SCAN missed 6 measured shifts of Ti, Cr, Fe and Co between gases by 0.45 eV on average, or 18% (HSE06 by 0.30 eV). The scale of W and In is set in a metallic crystal, and carries over to other materials less well. On such scales r²SCAN's binding energies of gases were off from measurements by -0.1 to +0.1 eV for Sn, -1.2 to -0.3 eV for Ti, -1.1 to -0.3 eV for Cr, +0.3 to +0.4 eV for Fe and +0.2 to +0.9 eV for Co (at most 0.3%), and no other element was tested. A distance between such a line and another element's has that error too, and shifts between like compounds should be surer. On the molecules by which we chose the PAW files, r²SCAN's shifts differed on average from those of all-electron PySCF, whose whole core relaxes, by 0.07 eV for W (1%; 4 molecules; 0.03 eV in the final-state part alone), 0.03 eV for F (3%; 8 molecules; 0.01 eV in the final-state part alone), 0.04 eV for In (2%; 3 molecules; 0.08 eV in the final-state part alone) and 0.03 eV for O (2%; 8 molecules; 0.05 eV in the final-state part alone). In tests on a few insulators and semiconductors, a line moved by 0.03 eV on average and 0.16 at most with the holes twice as far apart, at the same coverage (21 holes, in PBEsol); by 0.03 eV on average and 0.10 at most with a thicker slab (9 holes, in PBEsol); by 0.01 eV on average and 0.08 at most with a finer k-mesh (15 holes, in PBEsol); by 0.03 eV on average and 0.13 at most with a cutoff of 600 eV and exact projectors (9 holes, in r²SCAN). Between our thin slabs of one compound, the distance of the substrate's own lines from each other varies by up to about 0.4 eV (0.7 in SrTiO₃). No shift of a surface species from a free molecule was checked against measurements, and such a one also has the error of the face's vacuum level. The lines are for this coverage, and include the field of the species in the other cells. In three PBEsol tests outside metals, a quarter of the coverage moved a line by 0.14 to 0.37 eV, or 14 to 27% of the species' change to the vacuum level. A line also depends on its structure: bonds 0.02 Å shorter moved one molecule's Hf 4f by 0.22 eV.", "substrate": {"about": "Its own lines are of a hole on one atom near the clean slab's middle, which is only 4 Å under its outermost atoms, moved by their initial-state shifts to the mean of that element's atoms there.", "binding_energy_eV": {"In 3d5/2": {"r²SCAN": 449.37, "HSE06": 449.38, "PBEsol": 449.3}, "O 1s": {"r²SCAN": 534.94, "HSE06": 534.9, "PBEsol": 535.11}}, "standard_deviation_of_those_atoms'_levels_in_r²SCAN_eV": {"In": 0.1, "O": 0.14}, "electronic_permittivity_in_the_slab's_middle_in_r²SCAN": 4.5, "change_of_the_vacuum_level_from_the_clean_face's_in_r²SCAN_eV": 0.42}, "lines": [{"line": "W 4f7/2", "atom": "W1", "which_is": "W in F5W, bonded to 5 F, and to O of the surface", "atoms_like_it_with_itself": 1, "bond_lengths_ang": {"F": [1.83, 1.83, 1.88, 1.95, 1.95], "surface O": [1.74]}, "height_over_the_clean_face's_outermost_heavy_atom_ang": 2.1, "binding_energy_eV": {"r²SCAN": null, "HSE06": null, "PBEsol": null}}, {"line": "F 1s", "atom": "F2", "which_is": "F, bonded to 3 In of the surface", "atoms_like_it_with_itself": 1, "bond_lengths_ang": {"surface In": [2.22, 2.29, 2.31]}, "height_over_the_clean_face's_outermost_heavy_atom_ang": 0.0, "binding_energy_eV": {"r²SCAN": 689.64, "HSE06": 689.51, "PBEsol": 689.58}, "shifts": [{"from": "free WF6's F bonded to W", "eV": {"r²SCAN": -3.76, "HSE06": -3.94, "PBEsol": -3.76}, "initial-state_part_in_r²SCAN_eV": -2.18, "final-state_part_in_r²SCAN_eV": -1.58}], "in_r²SCAN": {"bader_charge_without_and_with_the_hole_e": [-0.78, -0.04], "species'_gain_of_bader_electrons_with_the_hole": 0.24, "correction_for_the_hole's_images_already_included_eV": 1.74}}, {"line": "F 1s", "atom": "F3", "which_is": "F in F5W, bonded to W, and to In of the surface", "atoms_like_it_with_itself": 2, "bond_lengths_ang": {"W": [1.95], "surface In": [2.3]}, "height_over_the_clean_face's_outermost_heavy_atom_ang": 1.0, "binding_energy_eV": {"r²SCAN": 691.25, "HSE06": 691.24, "PBEsol": 691.12}, "shifts": [{"from": "free WF6's F bonded to W", "eV": {"r²SCAN": -2.14, "HSE06": -2.21, "PBEsol": -2.22}, "initial-state_part_in_r²SCAN_eV": -0.94, "final-state_part_in_r²SCAN_eV": -1.2}], "in_r²SCAN": {"bader_charge_without_and_with_the_hole_e": [-0.7, 0.0], "species'_gain_of_bader_electrons_with_the_hole": 0.2, "correction_for_the_hole's_images_already_included_eV": 1.94}}, {"line": "F 1s", "atom": "F4", "which_is": "F in F5W, bonded to W", "atoms_like_it_with_itself": 1, "bond_lengths_ang": {"W": [1.88]}, "height_over_the_clean_face's_outermost_heavy_atom_ang": 2.9, "doubt": "Its energy was slow to settle, probably as electrons drifted into a level that the hole pulls down. So every functional's value may include some or all of that transfer, and a measured line may be split, or lie higher. ", "binding_energy_eV": {"r²SCAN": 690.32, "HSE06": 690.36, "PBEsol": 690.27}, "shifts": [{"from": "free WF6's F bonded to W", "eV": {"r²SCAN": -3.07, "HSE06": -3.09, "PBEsol": -3.07}, "initial-state_part_in_r²SCAN_eV": -1.89, "final-state_part_in_r²SCAN_eV": -1.18}], "in_r²SCAN": {"bader_charge_without_and_with_the_hole_e": [-0.62, 0.05], "species'_gain_of_bader_electrons_with_the_hole": 0.34, "correction_for_the_hole's_images_already_included_eV": 2.11}}, {"line": "F 1s", "atom": "F5", "which_is": "F in F5W, bonded to W", "atoms_like_it_with_itself": 2, "bond_lengths_ang": {"W": [1.83]}, "height_over_the_clean_face's_outermost_heavy_atom_ang": 3.4, "doubt": "Its energy was slow to settle, probably as electrons drifted into a level that the hole pulls down. So every functional's value may include some or all of that transfer, and a measured line may be split, or lie higher. ", "binding_energy_eV": {"r²SCAN": 691.57, "HSE06": 691.66, "PBEsol": 691.51}, "shifts": [{"from": "free WF6's F bonded to W", "eV": {"r²SCAN": -1.82, "HSE06": -1.8, "PBEsol": -1.83}, "initial-state_part_in_r²SCAN_eV": -0.6, "final-state_part_in_r²SCAN_eV": -1.22}], "in_r²SCAN": {"bader_charge_without_and_with_the_hole_e": [-0.57, 0.07], "species'_gain_of_bader_electrons_with_the_hole": 0.31, "correction_for_the_hole's_images_already_included_eV": 2.11}}, {"line": "In 3d5/2", "atom": "In6", "which_is": "surface In bonded to 4 O, and to 2 F of the species", "atoms_like_it_with_itself": 1, "bond_lengths_ang": {"O": [2.11, 2.12, 2.13, 2.13], "species F": [2.26, 2.31]}, "height_over_the_clean_face's_outermost_heavy_atom_ang": -1.0, "binding_energy_eV": {"r²SCAN": 449.8, "HSE06": 449.83, "PBEsol": 449.7}, "shifts": [{"from": "the substrate's own line", "eV": {"r²SCAN": 0.43, "HSE06": 0.45, "PBEsol": 0.41}, "initial-state_part_in_r²SCAN_eV": 0.21, "final-state_part_in_r²SCAN_eV": 0.22}], "in_r²SCAN": {"bader_charge_without_and_with_the_hole_e": [1.97, 2.42], "correction_for_the_hole's_images_already_included_eV": 1.69}}, {"line": "O 1s", "atom": "O7", "which_is": "surface O bonded to In, and to W of the species", "atoms_like_it_with_itself": 1, "bond_lengths_ang": {"In": [2.23], "species W": [1.74]}, "height_over_the_clean_face's_outermost_heavy_atom_ang": 1.0, "doubt": "Its energy was slow to settle, probably as electrons drifted into a level that the hole pulls down. So every functional's value may include some or all of that transfer, and a measured line may be split, or lie higher. ", "binding_energy_eV": {"r²SCAN": 537.05, "HSE06": 537.17, "PBEsol": 537.02}, "shifts": [{"from": "the substrate's own line", "eV": {"r²SCAN": 2.11, "HSE06": 2.27, "PBEsol": 1.92}, "initial-state_part_in_r²SCAN_eV": 1.46, "final-state_part_in_r²SCAN_eV": 0.65}], "in_r²SCAN": {"bader_charge_without_and_with_the_hole_e": [-0.95, -0.61], "correction_for_the_hole's_images_already_included_eV": 1.99}}, {"line": "In 3d5/2", "atom": "In8", "which_is": "surface In bonded to 5 O, and to F of the species", "atoms_like_it_with_itself": 1, "bond_lengths_ang": {"O": [2.12, 2.14, 2.18, 2.2, 2.23], "species F": [2.22]}, "height_over_the_clean_face's_outermost_heavy_atom_ang": -0.9, "binding_energy_eV": {"r²SCAN": 449.27, "HSE06": 449.27, "PBEsol": 449.23}, "shifts": [{"from": "the substrate's own line", "eV": {"r²SCAN": -0.1, "HSE06": -0.11, "PBEsol": -0.07}, "initial-state_part_in_r²SCAN_eV": -0.32, "final-state_part_in_r²SCAN_eV": 0.22}], "in_r²SCAN": {"bader_charge_without_and_with_the_hole_e": [1.95, 2.4], "correction_for_the_hole's_images_already_included_eV": 1.67}}, {"line": "In 3d5/2", "atom": "In9", "which_is": "surface In bonded to 5 O, and to F of the species", "atoms_like_it_with_itself": 2, "bond_lengths_ang": {"O": [2.09, 2.12, 2.19, 2.22, 2.25], "species F": [2.29]}, "height_over_the_clean_face's_outermost_heavy_atom_ang": -1.2, "binding_energy_eV": {"r²SCAN": 449.59, "HSE06": 449.61, "PBEsol": 449.51}, "shifts": [{"from": "the substrate's own line", "eV": {"r²SCAN": 0.22, "HSE06": 0.23, "PBEsol": 0.22}, "initial-state_part_in_r²SCAN_eV": 0.04, "final-state_part_in_r²SCAN_eV": 0.18}], "in_r²SCAN": {"bader_charge_without_and_with_the_hole_e": [1.95, 2.39], "range_of_the_like_atoms'_initial-state_shifts_from_this_one_eV": [0.0, 0.2], "correction_for_the_hole's_images_already_included_eV": 1.66}}, {"line": "In 3d5/2", "atom": "In10", "which_is": "surface In bonded to 6 O", "atoms_like_it_with_itself": 1, "bond_lengths_ang": {"O": [2.09, 2.16, 2.17, 2.2, 2.23, 2.31]}, "height_over_the_clean_face's_outermost_heavy_atom_ang": -1.0, "binding_energy_eV": {"r²SCAN": 449.45, "HSE06": 449.47, "PBEsol": 449.38}, "shifts": [{"from": "the substrate's own line", "eV": {"r²SCAN": 0.08, "HSE06": 0.08, "PBEsol": 0.08}, "initial-state_part_in_r²SCAN_eV": -0.06, "final-state_part_in_r²SCAN_eV": 0.14}], "in_r²SCAN": {"bader_charge_without_and_with_the_hole_e": [1.96, 2.41], "correction_for_the_hole's_images_already_included_eV": 1.7}}], "agreement_of_the_functionals": {"shifts_whose_sign_they_agree_on": 7, "shifts_whose_sign_they_disagree_on": 0, "other_shifts_within_0.1_eV_of_zero_in_one_or_more": 2, "their_mean_span": "0.09 eV, or 6% of the shifts' mean size"}, "clean_face's_top_atoms'_binding_energies_in_r²SCAN_eV": ["O bonded to 3 In, 0.0 Å deep: 534.11", "In bonded to 6 O, 0.8 Å deep: 448.85", "In bonded to 6 O, 1.1 Å deep: 449.18", "In bonded to 5 O, 0.9 Å deep: 449.55", "O bonded to 4 In, 1.8 Å deep: 534.76", "O bonded to 3 In, 0.4 Å deep: 534.51", "O bonded to 3 In, 0.5 Å deep: 534.94"], "structure": {"about": "In Å, with z along the outward normal. The atoms with lines are numbered, and the rest of the species and the slab's nearest atoms follow.", "cell_ang": [[14.324, 0.0, 0.0], [-7.162, 12.405, 0.0], [0.0, 0.0, 22.0]], "atoms": ["W1 0.00 0.00 0.00", "F2 -1.73 -3.42 -2.13", "F3 -1.37 0.72 -1.18", "F4 -1.50 -0.80 0.81", "F5 1.11 -0.81 1.21", "In6 0.18 -2.56 -3.10", "O7 1.22 0.55 -1.12", "In8 -1.71 -5.44 -3.06", "In9 -3.33 -2.33 -3.36", "In10 2.00 0.90 -3.18", "F -0.16 1.52 1.02", "F -0.07 -1.63 -1.06", "O -3.68 -0.38 -2.70", "O 2.12 2.93 -2.69", "O 1.57 -1.12 -3.80", "O -1.40 -1.39 -3.92", "O -5.13 -3.10 -2.53", "O -3.45 -6.29 -2.19", "O -0.12 -4.39 -4.16", "O 1.98 -3.52 -2.53", "O -0.02 -6.40 -2.17", "O 3.87 -0.07 -2.65", "O -1.71 -7.26 -4.26", "O -3.27 -4.35 -4.21", "O 2.12 1.11 -5.36", "O -3.64 -1.94 -5.55", "In -2.00 0.71 -3.39", "O -0.14 1.64 -3.66", "In -0.23 -8.29 -3.11", "In -4.96 -5.15 -3.13", "In -3.51 -8.16 -3.27", "In 0.40 3.76 -3.51", "In 1.63 -5.51 -3.22", "In 3.49 -2.13 -3.01", "In 2.11 -1.05 -5.90", "In -3.44 -3.98 -6.29"]}, "run_times": ["the ground state of a slab in VASP, in PBEsol and then r²SCAN and then HSE06, with its answer to a field (127 atoms): 5,511 s on 16 vCPUs (AMD EPYC).", "a core hole of a slab in VASP, in PBEsol and then r²SCAN and then HSE06, 10 runs (127 atoms): 2,769 to 4,746 s each on 16 vCPUs (AMD EPYC, Intel Xeon)."]}